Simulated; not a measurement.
{"formula": "LaBi5O9", "space_group": "Cm", "property": "large polarons", "method": {"name": "r²SCAN, by Fröhlich's model and Feynman's solution of it, from the band masses, the Born charges and the vibrations at Γ", "program": "dft", "known_error": "In our tests on six simple semiconductors and halides, the electrons' coupling lay within 20% of the value that follows from measurements in five (listed by Devreese, arXiv:cond-mat/0004497) and was half of it in CuCl (whose measured phonon we took from memory), and holes, edges of d or f bands and compounds of Pb, Bi or Po weren't tested."}, "notes": ["Spin–orbit coupling is left out. Where an edge is made of the levels of Bi, other than s levels, it can change that carrier's mass severalfold, and the other values change with the mass.", "Masses are in electron masses, at the polar phonons' energy from each band edge, and α is the Fröhlich coupling. The model leaves out short-range forces, which can trap a carrier whatever its α.", "Here k is in the reciprocal vectors of the cell that is given.", "The remaining notes are on the crystal's structure and ground state.", "The gap in r²SCAN is typically 20 to 30% too narrow, by our tests."], "caution": "Some of these results are doubtful; see the notes after them.", "values": {"electron_frohlich_coupling": null, "electron_polaron_binding_meV": null, "electron_polaron_mass_m_e": null, "hole_frohlich_coupling": null, "hole_polaron_binding_meV": null, "hole_polaron_mass_m_e": null, "mean_longitudinal_polar_phonon_meV": null}, "structure": {"cell": {"a": 18.819, "b": 3.968, "c": 6.908, "beta": 97.45}, "sites": [["La", "2a", 0, 0, 0], ["Bi", "2a", 0.1577, 0, 0.3979], ["Bi", "2a", 0.3307, 0, 0.0764], ["Bi", "2a", 0.4778, 0, 0.4919], ["Bi", "2a", 0.6626, 0, 0.8857], ["Bi", "2a", 0.8267, 0, 0.6267], ["O", "2a", 0.0484, 0, 0.3526], ["O", "2a", 0.1464, 0, 0.055], ["O", "2a", 0.2764, 0, 0.7711], ["O", "2a", 0.3619, 0, 0.4539], ["O", "2a", 0.4463, 0, 0.1402], ["O", "2a", 0.5516, 0, 0.8506], ["O", "2a", 0.6541, 0, 0.557], ["O", "2a", 0.8605, 0, 0.9573], ["O", "2a", 0.9445, 0, 0.6534]], "relaxed_in": "r²SCAN", "starting_structure": "a calculated one from the Materials Project"}, "ground_state": {"method": "r²SCAN", "program": "dft", "energy_above_hull_meV_per_atom": 77, "magnetic_order": "none"}, "notes_on_the_results": {"notes": ["A vibration at Γ is imaginary, at 74i cm⁻¹, so the crystal would distort. That vibration's kinetic energy is 67% Bi and 32% O.", "ε∞ is 5.66. What follows is for the undistorted crystal, and leaves out any vibration that stays imaginary with the long wave's own field. By the others, 1/ε∞ − 1/ε₀, as a mean over directions, is 0.155. The longitudinal polar modes that screen most lie between 21 and 70 meV. One mean stands for them only roughly. Of all this, only ε∞ counts as a value.", "Electrons, at the zone-boundary point k = (0.5, 0.5, −0.5): the conductivity mass is 0.17, and α uses ⟨√m⟩² = 2.0. Summed over the polar modes, α is 3.93, and with a mean phonon of 44 meV the length √(ħ/2mω) is 6.6 Å. The polaron is bound by 185 meV, and its mass is 0.20. With the band's anisotropy, the coupling is taken to add to the polaron's mass as α = 0.99 would in a round band. By direction and band, the masses run from about 0.77 to 390 or more, so one mass stands for them only roughly. None of these numbers for the electrons counts as a value, since the crystal would distort, and since in some directions their band turns back short of the energy at which its mass is fitted, which can make the conductivity mass several times too light.", "Holes, at the zone-boundary point k = (0.5, 0.5, −0.5): the conductivity mass is 3.7, and α uses ⟨√m⟩² = 10. Summed over the polar modes, α is 8.79, and with a mean phonon of 45 meV the length √(ħ/2mω) is 2.8 Å. The polaron is bound by 502 meV, and its mass is 12000. With the band's anisotropy, the coupling is taken to add to the polaron's mass as α = 20.72 would in a round band. By direction and band, the masses run from about 0.98 to 270 or more, so one mass stands for them only roughly. The polaron's binding and mass are unsure, since so strongly coupled a carrier may well trap itself and hop, which a large polaron's model doesn't describe. None of these numbers for the holes counts as a value, since the crystal would distort.", "The remaining notes are on the crystal's structure and ground state.", "The crystal's relaxation moved far from the starting structure."]}, "run_times": {"this_property": ["r²SCAN DFPT Γ-point phonons, permittivity and Born charges with their ground state (15 atoms, 60 k-points, further k-points of its own for the field's response): 1.8 min on 16 vCPUs (AMD EPYC).", "r²SCAN single point with band energies (15 atoms, 36 k-points, bands at 189 k-points): 22 s on 16 vCPUs (AMD EPYC).", "Together these used 35 vCPU-minutes."]}}